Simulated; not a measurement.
{"material": "BaZr₀.₂₅Ge₀.₇₅O₃/PbHf₀.₂₅Ti₀.₇₅O₃ on BaZr₀.₂₅Ge₀.₇₅O₃(001)", "family": "junctions of perovskite oxides", "design": {"substrate": "BaZr0.25Ge0.75O3", "face": "001", "first": "BaZr0.25Ge0.75O3", "second": "PbHf0.25Ti0.75O3"}, "junction": "BaZr₀.₂₅Ge₀.₇₅O₃/PbHf₀.₂₅Ti₀.₇₅O₃ on BaZr₀.₂₅Ge₀.₇₅O₃(001)", "structure": "perovskite", "substrate": "BaZr₀.₂₅Ge₀.₇₅O₃", "face": "(001)", "method": {"program": "dft", "version": "0.2.0 for most permittivities and relaxations of superlattices", "settings": "PAW at 520 eV. Each layer is relaxed in r²SCAN as a strained bulk crystal. Its band edges are those of a dielectric-dependent hybrid, which is PBE0 with its share of exact exchange set once to the inverse of the layer's electronic permittivity in r²SCAN. r²SCAN adds the shifts from a finer k-mesh and from spin–orbit coupling. The potentials at the atoms of an r²SCAN superlattice line up the two layers, whose middles are held while the interfaces relax, and the barriers are the mean of its two interfaces'."}, "check_against_measurements": {"summary": "The barrier for holes was compared with five measured junctions (Schafranek et al., 2011; Treske et al., 2015; Baniecki et al., 2017; Kim et al., 2019; Hoffmann et al., 2026), which are too few for a verdict. Two of the five are photoemission values that their authors think 0.3 and 0.4 eV too small, and two more junctions were left out since laboratories disagree. Its mean error was 0.58 eV in a value, more than the measured values' mean size of 0.34 eV, and 0.43 eV in a change between two junctions, which beats predicting no change (0.73 eV) only through one of the five. Two barriers calculated as 1.1 eV were measured as 0.16 and 0.30 eV, and one calculated as −0.54 eV as 0.15 eV. HSE06, which hadn't been chosen beforehand, did better on the same five, with 0.37 eV in a value and 0.16 eV in a change. The barrier for electrons did worse than predicting no change, with a mean error of 1.2 eV on six junctions, whose values were derived from valence offsets and gaps, or from tunnelling fits that their authors call underestimates (Kim et al., 2017 and 2019; Cho et al., 2021). Alloys and the gaps are unchecked.", "properties": {"barrier for holes": {"bar": "missed, with too few cases, an error in a change of 0.43 eV, against a bar of 0.35 and 0.73 for predicting no change, and an error in a value of 0.58 eV, against a bar of 0.17", "least_change_taken_as_resolved": "0.75 eV"}}, "failed": {"barrier for electrons": "an error in a change of 0.83 eV, against a bar of 0.13 and 0.27 for predicting no change"}}, "warnings": "An alloy is one small ordered cell, the interfaces are undoped, and the atoms don't vibrate. Whether a layer could be grown, or would relax its strain, separate or take another structure, is untested. Each bulk layer keeps a centre of inversion, so a ferroelectric is calculated unpolarised. The superlattice's free planes can polarise. In five junctions with a titanate, barring their moves in the plane changed the r²SCAN line-up by up to 0.05 eV. Relaxed in the DFT code's r²SCAN, eleven alloys' lattice constants lay from 0.1% below to 0.8% above the interpolated ones, so an alloy's strains can be out by that much. Two B cations in equal amounts are in rock-salt order, whose gap may be far from a random alloy's. The layers share an AO plane at one interface and a BO₂ plane at the other, and the barriers are the mean of the two. Those planes leave no charge even where the cations' valences differ, so any electron gas is left out.", "definitions": "The barrier for electrons is the second layer's conduction edge less the first's, and that for holes is the first's valence edge less the second's. Of the four methods, the last is the result, and the only one that the check against measurements speaks of. The substrate only sets the lattice in the plane. Strain is positive under tension, against a lattice that in an alloy is interpolated linearly between calculated ones.", "barriers_from_the_first_layer_into_the_second_eV": {"r²SCAN": {"electrons": -0.13, "holes": -0.404}, "HSE06": {"electrons": 0.087, "holes": -0.827}, "dielectric-dependent hybrid": {"electrons": -0.147, "holes": -1.098}, "that hybrid with spin–orbit coupling": {"electrons": -0.18, "holes": -1.088}}, "calculated_alignment": "straddling (type I)", "layers": [{"material": "BaZr₀.₂₅Ge₀.₇₅O₃", "is_an_ordered_model_of_an_alloy": true, "strains_along_the_cell_vectors_in_the_plane_percent": [0.0, 0.0], "principal_strains_in_the_plane_percent": [-0.0, -0.0], "strain_along_the_growth_percent": -0.04, "mean_bonds_A": {"Zr–O": 2.101, "Ge–O": 1.959}, "mean_B_O_B_angles_degrees": {"in the plane": 180.0, "across the plane": 180.0}, "electronic_permittivity_r2scan": 4.65, "share_of_exact_exchange": 0.215, "orbitals_of_the_edges_r2scan": {"valence": {"O 2p": 1.0}, "conduction": {"O 2s": 0.167, "O 2p": 0.264, "Zr 5s": 0.032, "Zr 4d": 0.008, "Ge 4s": 0.502, "Ba 5s": 0.005, "Ba 6s": 0.018}}, "gap_eV": {"r²SCAN": 2.346, "HSE06": 3.382, "dielectric-dependent hybrid": 3.768, "that hybrid with spin–orbit coupling": 3.768}, "structure_before_relaxing_A": {"symbols": ["O", "O", "O", "O", "O", "O", "O", "O", "O", "O", "O", "O", "Zr", "Ge", "Ge", "Ge", "Ba", "Ba", "Ba", "Ba"], "cell": [[5.642, 0.0, 0.0], [0.0, 5.642, 0.0], [0.0, 0.0, 7.98]], "positions": [[1.26945, 1.55155, -0.199475], [4.09045, 1.26945, 0.199475], [1.55155, 4.37255, -0.199475], [4.37255, 4.09045, 0.199475], [0.282136, 0.0, 1.995], [2.538864, 2.821, 1.995], [1.26945, 1.55155, 4.189475], [4.09045, 1.26945, 3.790525], [1.55155, 4.37255, 4.189475], [4.37255, 4.09045, 3.790525], [-0.282136, 0.0, 5.985], [3.103136, 2.821, 5.985], [0.0, 0.0, 0.0], [2.821, 2.821, 0.0], [0.0, 0.0, 3.99], [2.821, 2.821, 3.99], [2.821, 0.0, 1.995], [0.0, 2.821, 1.995], [2.821, 0.0, 5.985], [0.0, 2.821, 5.985]]}, "structure_after_relaxing_A": {"symbols": ["O", "O", "O", "O", "O", "O", "O", "O", "O", "O", "O", "O", "Zr", "Ge", "Ge", "Ge", "Ba", "Ba", "Ba", "Ba"], "cell": [[5.642, 0.0, 0.0], [0.0, 5.642, 0.0], [1.2e-05, -2.7e-05, 7.97692]], "positions": [[1.485418, 1.485385, 7.976927], [4.156584, 1.485399, 5e-06], [1.485428, 4.156574, 7.976915], [4.156593, 4.156589, -7e-06], [-3e-06, -1.4e-05, 2.101193], [2.821013, 2.82098, 2.086146], [1.403531, 1.403523, 3.988459], [4.238537, 1.403463, 3.988452], [1.403474, 4.23851, 3.988467], [4.23848, 4.23845, 3.988461], [5.642015, -1.3e-05, 5.875726], [2.820999, 2.820993, 5.890774], [0.0, 0.0, -0.0], [2.821, 2.821, -0.0], [6e-06, -1.3e-05, 3.98846], [2.821006, 2.820987, 3.98846], [2.820998, -3.4e-05, 2.069568], [7e-06, 2.82098, 2.069542], [2.821014, 7e-06, 5.907352], [5e-06, 2.820993, 5.907378]]}}, {"material": "PbHf₀.₂₅Ti₀.₇₅O₃", "is_an_ordered_model_of_an_alloy": true, "strains_along_the_cell_vectors_in_the_plane_percent": [0.27, 0.27], "principal_strains_in_the_plane_percent": [0.27, 0.27], "strain_along_the_growth_percent": 0.04, "mean_bonds_A": {"Hf–O": 2.071, "Ti–O": 1.981}, "mean_B_O_B_angles_degrees": {"in the plane": 168.4, "across the plane": 170.3}, "electronic_permittivity_r2scan": 7.09, "share_of_exact_exchange": 0.141, "orbitals_of_the_edges_r2scan": {"valence": {"O 2p": 0.748, "Pb 6s": 0.248}, "conduction": {"Ti 3d": 0.997}}, "gap_eV": {"r²SCAN": 1.811, "HSE06": 2.641, "dielectric-dependent hybrid": 2.523, "that hybrid with spin–orbit coupling": 2.5}, "structure_before_relaxing_A": {"symbols": ["O", "O", "O", "O", "O", "O", "O", "O", "O", "O", "O", "O", "Hf", "Ti", "Ti", "Ti", "Pb", "Pb", "Pb", "Pb"], "cell": [[5.642, 0.0, 0.0], [0.0, 5.642, 0.0], [0.0, 0.0, 7.9443]], "positions": [[1.26945, 1.55155, -0.198627], [4.09045, 1.26945, 0.198627], [1.55155, 4.37255, -0.198627], [4.37255, 4.09045, 0.198627], [0.282072, 0.0, 1.986075], [2.538928, 2.821, 1.986075], [1.26945, 1.55155, 4.170777], [4.09045, 1.26945, 3.773523], [1.55155, 4.37255, 4.170777], [4.37255, 4.09045, 3.773523], [-0.282072, 0.0, 5.958225], [3.103072, 2.821, 5.958225], [0.0, 0.0, 0.0], [2.821, 2.821, 0.0], [0.0, 0.0, 3.97215], [2.821, 2.821, 3.97215], [2.821, 0.0, 1.986075], [0.0, 2.821, 1.986075], [2.821, 0.0, 5.958225], [0.0, 2.821, 5.958225]]}, "structure_after_relaxing_A": {"symbols": ["O", "O", "O", "O", "O", "O", "O", "O", "O", "O", "O", "O", "Hf", "Ti", "Ti", "Ti", "Pb", "Pb", "Pb", "Pb"], "cell": [[5.642, 0.0, 0.0], [0.0, 5.642, 0.0], [0.000387, -0.025247, 7.960358]], "positions": [[1.268741, 1.611174, 7.849771], [4.005146, 1.267905, 0.122402], [1.637241, 4.348848, 7.837956], [4.373647, 4.00558, 0.110587], [0.170115, -0.022673, 2.057536], [2.656666, 2.834874, 2.010471], [1.440901, 1.369686, 4.084379], [4.260179, 1.429196, 3.857512], [1.382208, 4.187557, 4.102846], [4.201486, 4.247067, 3.875978], [5.472273, -0.002573, 5.902821], [2.985722, 2.781879, 5.949886], [0.0, -0.0, 0.0], [2.821, 2.821, -0.0], [0.000194, -0.012623, 3.980179], [2.821194, 2.808377, 3.980179], [2.819463, -0.020741, 2.049699], [0.010716, 2.814452, 2.049428], [2.822924, -0.004505, 5.910659], [-0.010329, 2.802301, 5.91093]]}}], "superlattice": {"thicknesses_A": {"BaZr₀.₂₅Ge₀.₇₅O₃": 21.9, "PbHf₀.₂₅Ti₀.₇₅O₃": 25.9}, "atoms_held": [1, 3, 6, 8, 11, 14, 17, 20, 23, 26, 29, 31, 34, 36, 39, 42, 45, 48, 51, 53, 56, 59, 63, 66, 70, 73, 76, 79, 82, 85, 89, 92, 95, 98, 102, 105, 108, 111, 115, 118], "structure_before_relaxing_A": {"symbols": ["O", "O", "O", "O", "O", "O", "O", "O", "O", "O", "O", "O", "O", "O", "O", "O", "O", "O", "O", "O", "O", "O", "O", "O", "O", "O", "O", "O", "O", "O", "O", "O", "O", "Zr", "Zr", "Zr", "Ge", "Ge", "Ge", "Ge", "Ge", "Ge", "Ge", "Ge", "Ba", "Ba", "Ba", "Ba", "Ba", "Ba", "Ba", "Ba", "Ba", "Ba", "Ba", "O", "O", "O", "O", "O", "O", "O", "O", "O", "O", "O", "O", "O", "O", "O", "O", "O", "O", "O", "O", "O", "O", "O", "O", "O", "O", "O", "O", "O", "O", "O", "O", "O", "O", "O", "O", "O", "O", "O", "Hf", "Hf", "Hf", "Ti", "Ti", "Ti", "Ti", "Ti", "Ti", "Ti", "Ti", "Ti", "Ti", "Pb", "Pb", "Pb", "Pb", "Pb", "Pb", "Pb", "Pb", "Pb", "Pb", "Pb", "Pb", "Pb"], "cell": [[5.642, 0.0, 0.0], [0.0, 5.642, 0.0], [0.001291, -0.082127, 47.807694]], "positions": [[1.485406, 1.485412, 7e-06], [1.485418, 1.485385, 7.976927], [1.48543, 1.485358, 15.953847], [4.156596, 1.485372, 7.976925], [4.156608, 1.485345, 15.953845], [1.486707, 4.074474, 47.807689], [1.485428, 4.156574, 7.976915], [1.48544, 4.156547, 15.953835], [4.156605, 4.156562, 7.976913], [4.156617, 4.156535, 15.953833], [5.641997, -1.4e-05, 2.101193], [5.642009, -4.1e-05, 10.078113], [5.642021, -6.8e-05, 18.055033], [2.821013, 2.82098, 2.086146], [2.821025, 2.820953, 10.063066], [2.821037, 2.820926, 18.039986], [1.403531, 1.403523, 3.988459], [1.403543, 1.403496, 11.965379], [1.403555, 1.403469, 19.942299], [4.238537, 1.403463, 3.988452], [4.238549, 1.403436, 11.965372], [4.238561, 1.403409, 19.942292], [1.403474, 4.23851, 3.988467], [1.403486, 4.238483, 11.965387], [1.403498, 4.238456, 19.942307], [4.23848, 4.23845, 3.988461], [4.238492, 4.238423, 11.965381], [4.238504, 4.238396, 19.942301], [5.642015, -1.3e-05, 5.875726], [5.642027, -4e-05, 13.852646], [2.820999, 2.820993, 5.890774], [2.821011, 2.820966, 13.867694], [2.821023, 2.820939, 21.844614], [0.0, -0.0, 0.0], [5.642012, -2.7e-05, 7.97692], [5.642024, -5.4e-05, 15.95384], [2.821012, 2.820973, 7.97692], [2.821024, 2.820946, 15.95384], [5.642006, -1.3e-05, 3.98846], [5.642018, -4e-05, 11.96538], [5.64203, -6.7e-05, 19.9423], [2.821006, 2.820987, 3.98846], [2.821018, 2.82096, 11.96538], [2.82103, 2.820933, 19.9423], [2.820998, -3.4e-05, 2.069568], [2.82101, -6.1e-05, 10.046488], [2.821022, -8.8e-05, 18.023408], [5.642007, 2.82098, 2.069542], [5.642019, 2.820953, 10.046462], [5.642031, 2.820926, 18.023382], [2.821014, 7e-06, 5.907352], [2.821026, -2e-05, 13.884272], [5.642005, 2.820993, 5.907378], [5.642017, 2.820966, 13.884298], [5.642029, 2.820939, 21.861218], [1.268484, 1.630035, 23.816033], [1.268871, 1.604788, 31.776391], [1.269258, 1.579541, 39.736749], [4.005276, 1.261519, 24.049022], [4.005663, 1.236272, 32.00938], [4.00605, 1.211025, 39.969738], [4.005146, 1.267905, 0.122402], [1.636984, 4.367709, 23.804218], [1.637371, 4.342462, 31.764576], [1.637758, 4.317215, 39.724934], [4.373777, 3.999194, 24.037207], [4.374164, 3.973947, 31.997565], [4.374551, 3.9487, 39.957923], [4.373647, 4.00558, 0.110587], [0.170245, -0.029059, 25.984156], [0.170632, -0.054306, 33.944514], [0.171019, 5.562447, 41.904872], [2.656796, 2.828488, 25.937091], [2.657183, 2.803241, 33.897449], [2.65757, 2.777994, 41.857807], [1.441031, 1.3633, 28.010999], [1.441418, 1.338053, 35.971357], [1.441805, 1.312806, 43.931715], [4.260309, 1.42281, 27.784132], [4.260696, 1.397563, 35.74449], [4.261083, 1.372316, 43.704848], [1.382338, 4.181171, 28.029466], [1.382725, 4.155924, 35.989824], [1.383112, 4.130677, 43.950182], [4.201616, 4.240681, 27.802598], [4.202003, 4.215434, 35.762956], [4.20239, 4.190187, 43.723314], [5.472016, 0.016288, 21.869083], [5.472403, -0.008959, 29.829441], [5.47279, -0.034206, 37.789799], [5.473177, -0.059453, 45.750157], [2.985852, 2.775493, 29.876506], [2.986239, 2.750246, 37.836864], [2.986626, 2.724999, 45.797222], [5.64213, -0.006386, 23.92662], [5.642517, -0.031633, 31.886978], [5.642904, -0.05688, 39.847336], [2.82113, 2.814614, 23.92662], [2.821517, 2.789367, 31.886978], [2.821904, 2.76412, 39.847336], [2.821, 2.821, 0.0], [5.642324, -0.019009, 27.906799], [5.642711, -0.044256, 35.867157], [5.643098, -0.069503, 43.827515], [2.821324, 2.801991, 27.906799], [2.821711, 2.776744, 35.867157], [2.822098, 2.751497, 43.827515], [2.819593, -0.027127, 25.976319], [2.81998, -0.052374, 33.936677], [2.820367, 5.564379, 41.897035], [0.010846, 2.808066, 25.976048], [0.011233, 2.782819, 33.936406], [0.01162, 2.757572, 41.896764], [2.822667, 0.014356, 21.876921], [2.823054, -0.010891, 29.837279], [2.823441, -0.036138, 37.797637], [2.823828, -0.061385, 45.757995], [5.631801, 2.795915, 29.83755], [5.632188, 2.770668, 37.797908], [5.632575, 2.745421, 45.758266]]}, "structure_after_relaxing_A": {"symbols": ["O", "O", "O", "O", "O", "O", "O", "O", "O", "O", "O", "O", "O", "O", "O", "O", "O", "O", "O", "O", "O", "O", "O", "O", "O", "O", "O", "O", "O", "O", "O", "O", "O", "Zr", "Zr", "Zr", "Ge", "Ge", "Ge", "Ge", "Ge", "Ge", "Ge", "Ge", "Ba", "Ba", "Ba", "Ba", "Ba", "Ba", "Ba", "Ba", "Ba", "Ba", "Ba", "O", "O", "O", "O", "O", "O", "O", "O", "O", "O", "O", "O", "O", "O", "O", "O", "O", "O", "O", "O", "O", "O", "O", "O", "O", "O", "O", "O", "O", "O", "O", "O", "O", "O", "O", "O", "O", "O", "O", "Hf", "Hf", "Hf", "Ti", "Ti", "Ti", "Ti", "Ti", "Ti", "Ti", "Ti", "Ti", "Ti", "Pb", "Pb", "Pb", "Pb", "Pb", "Pb", "Pb", "Pb", "Pb", "Pb", "Pb", "Pb", "Pb"], "cell": [[5.642, 0.0, 0.0], [0.0, 5.642, 0.0], [0.001291, -0.082127, 47.807694]], "positions": [[1.487586, 1.419958, -0.01183], [1.485418, 1.485385, 7.976927], [1.487819, 1.486988, 15.94475], [4.156596, 1.485372, 7.976925], [4.152813, 1.486542, 15.943158], [1.456994, 4.077785, 47.83678], [1.485428, 4.156574, 7.976915], [1.488372, 4.147944, 15.942233], [4.156605, 4.156562, 7.976913], [4.152446, 4.147723, 15.945015], [5.646951, 0.000199, 2.142739], [5.642009, -4.1e-05, 10.078113], [5.63988, -0.031363, 18.033089], [2.813599, 2.824386, 2.117576], [2.821025, 2.820953, 10.063066], [2.818196, 2.805389, 18.090634], [1.410956, 1.410154, 4.008864], [1.403543, 1.403496, 11.965379], [1.372401, 1.305028, 19.976361], [4.237851, 1.404641, 4.007054], [4.238549, 1.403436, 11.965372], [4.242483, 1.321259, 19.957808], [1.403283, 4.237157, 4.011326], [1.403486, 4.238483, 11.965387], [1.407399, 4.214394, 19.942214], [4.230849, 4.231559, 4.005429], [4.238492, 4.238423, 11.965381], [4.248992, 4.222035, 19.928949], [5.640706, 0.000502, 5.884622], [5.642027, -4e-05, 13.852646], [2.821188, 2.821785, 5.915823], [2.821011, 2.820966, 13.867694], [2.833101, 2.721855, 21.764835], [-0.009115, 0.039661, 0.015721], [5.642012, -2.7e-05, 7.97692], [5.640499, -0.009711, 15.962305], [2.821012, 2.820973, 7.97692], [2.820936, 2.819935, 15.886793], [5.641494, 0.003114, 4.003346], [5.642018, -4e-05, 11.96538], [5.630418, 0.013538, 19.958473], [2.817093, 2.826338, 4.012673], [2.821018, 2.82096, 11.96538], [2.833379, 2.965894, 19.939063], [2.820426, 0.01055, 2.087941], [2.82101, -6.1e-05, 10.046488], [2.815453, 0.027619, 18.023674], [5.6365, 2.826325, 2.087391], [5.642019, 2.820953, 10.046462], [5.646012, 2.801653, 18.033866], [2.820879, 0.001447, 5.916437], [2.821026, -2e-05, 13.884272], [5.640683, 2.821562, 5.916421], [5.642017, 2.820966, 13.884298], [5.641022, 2.826646, 21.879929], [1.484329, 1.387259, 23.88477], [1.268871, 1.604788, 31.776391], [1.34026, 1.496187, 39.758101], [4.164811, 1.395971, 23.950491], [4.005663, 1.236272, 32.00938], [4.024382, 1.197251, 39.916883], [4.16502, 1.417823, 0.03832], [1.420934, 4.113251, 23.914268], [1.637371, 4.342462, 31.764576], [1.596112, 4.242547, 39.722269], [4.226252, 4.106195, 23.989525], [4.374164, 3.973947, 31.997565], [4.37953, 3.927052, 39.907082], [4.227143, 4.129312, 0.021986], [0.084084, -0.145107, 25.971174], [0.170632, -0.054306, 33.944514], [0.061882, 5.440087, 41.90831], [2.752332, 2.711016, 25.925763], [2.657183, 2.803241, 33.897449], [2.792588, 2.660699, 41.86466], [1.418408, 1.311093, 27.96287], [1.441418, 1.338053, 35.971357], [1.422783, 1.269536, 43.877474], [4.218955, 1.305536, 27.827072], [4.260696, 1.397563, 35.74449], [4.214215, 1.226898, 43.795483], [1.414816, 4.121, 27.982211], [1.382725, 4.155924, 35.989824], [1.411923, 4.096606, 43.873648], [4.249633, 4.108012, 27.835224], [4.202003, 4.215434, 35.762956], [4.270336, 4.030124, 43.803701], [5.62084, -0.04723, 21.823955], [5.498714, -0.131247, 29.822023], [5.47279, -0.034206, 37.789799], [5.604411, -0.20085, 45.751292], [2.968702, 2.694897, 29.878089], [2.986239, 2.750246, 37.836864], [2.904523, 2.648774, 45.810366], [5.634409, 0.017482, 23.882722], [5.642517, -0.031633, 31.886978], [5.637588, -0.028203, 39.845649], [2.804383, 2.881338, 23.99736], [2.821517, 2.789367, 31.886978], [2.814632, 2.805942, 39.808646], [2.802154, 2.872664, 0.020071], [5.630718, 0.1258, 27.88552], [5.642711, -0.044256, 35.867157], [5.641845, 0.064466, 43.833414], [2.82057, 2.945973, 27.92657], [2.821711, 2.776744, 35.867157], [2.761383, 2.907978, 43.823065], [2.793887, 0.253898, 25.877891], [2.81998, -0.052374, 33.936677], [2.811384, 5.861987, 41.879068], [-0.023684, 3.027433, 25.950548], [0.011233, 2.782819, 33.936406], [-0.127854, 2.955697, 41.902533], [2.801771, 0.256177, 21.738156], [2.825346, 0.186937, 29.831122], [2.823441, -0.036138, 37.797637], [2.788965, 0.224387, 45.796511], [5.616227, 2.976887, 29.833516], [5.632188, 2.770668, 37.797908], [5.486355, 2.961607, 45.772948]]}}, "run_times": ["r²SCAN relaxation of a strained layer in the DFT code, 4 runs (20 atoms): 32 to 83 s each on 16 vCPUs (AMD EPYC, Intel Xeon).", "r²SCAN bands and permittivity of a strained layer in the DFT code, 2 runs (20 atoms): 72 to 193 s each on 16 vCPUs (Intel Xeon).", "r²SCAN, HSE06, dielectric-dependent hybrid and spin–orbit levels of a strained layer in the DFT code, 2 runs (20 atoms): 127 to 321 s each on 16 vCPUs (Intel Xeon).", "r²SCAN relaxation of the superlattice (120 atoms): 724 s on 16 vCPUs (AMD EPYC)."]}